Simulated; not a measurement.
{"formula": "ZrNiCuAl", "space_group": "F-43m", "property": "optical response and colour of a metal", "method": {"name": "r²SCAN", "program": "dft", "known_error": "In our tests on 21 metals, its reflectance near 633 nm missed the measured one by 4 percentage points in the median, but by 19 to 28 in copper, TiN and AuAl₂, and in an earlier test by 38 in VN."}, "notes": ["The spectrum is that of independent particles, without local fields or spin–orbit coupling. The free electrons' damping isn't calculated, but taken as 0.1 eV. The transitions between bands are smeared by 0.1 eV, and their lifetimes, which would smooth peaks and dips, are left out.", "A reflectance is a flat surface's at normal incidence, and the colour is that of its mirror reflection in daylight. They and ε are means over polarisations. The film is free-standing and has that mean ε, and the sunlight is AM1.5G. The sphere is far smaller than the wavelength, and a value for a range is a mean over photon energy. The dip is the lowest clear local minimum from 390 to 750 nm, and its place is only rough.", "r²SCAN puts the filled d bands of Cu too high, so any transitions from them begin too low, in a true metal by some tenths of an eV.", "The lowest plasmon is taken as the first energy at which ε₁ rises through zero with an ε₂ under 2, or under 5 if that zero is sharp. The strongest peak of energy loss can lie far higher. Over 8 eV ε₁ often grazes zero, so the plasmon can be many eV wide, and another zero could have counted. Its energy hasn't been tested against measurement."], "structure": {"cell": {"a": 6.139}, "sites": [["Zr", "4a", 0, 0, 0], ["Ni", "4c", 0.25, 0.25, 0.25], ["Cu", "4d", 0.75, 0.75, 0.75], ["Al", "4b", 0.5, 0.5, 0.5]], "relaxed_in": "r²SCAN", "starting_structure": "a calculated one from the Open Quantum Materials Database"}, "values": {"unscreened_plasma_energy_of_free_electrons_eV": 3.48, "lowest_plasmon_eV": 15.37, "interband_onset_eV": 0.43, "reflectance_percent": {"450 nm": 46, "550 nm": 39, "633 nm": 45, "650 nm": 46}, "permittivity_at_633_nm": {"ε1": 2.5, "ε2": 14}, "dip_in_reflectance": {"wavelength_nm": 530, "reflectance_percent": 39}, "interband_ε2": {"0.5 eV": 6.1, "0.75 eV": 54, "1 eV": 40, "1.25 eV": 29, "1.5 eV": 22, "2 eV": 14, "3 eV": 14, "5 eV": 12}, "colour_CIELAB": {"L*": 70, "a*": 6, "b*": -4, "C*": 7}, "sunlight_absorbed_by_an_opaque_piece_percent": 48, "daylight_through_a_10_nm_film_percent": 35, "absorption_of_a_small_sphere_in_water_um2_per_um3": {"400 to 700 nm": 13, "700 to 1350 nm": 5.9}, "mean_interband_ε2_from_800_to_2500_nm": 34}, "ground_state": {"method": "r²SCAN", "program": "dft", "energy_above_hull_meV_per_atom": 12, "magnetic_order": "none"}, "notes_on_the_results": {"notes": ["The mean ε₁ first rises through zero at 0.45 eV, but with an ε₂ of 14 that is too damped to count as a plasmon. The lowest zero that is sharp, or has little loss, is the plasmon at 15.37 eV.", "Up to 8 eV, the mean ε₂ of the transitions between bands has local peaks of 55 at 0.8 eV and 17 at 4.4 eV. It first reaches 1 at 0.43 eV. A clear window, in which it stays under 1 just above the plasmon, is looked for only where the plasmon lies under 5 eV.", "Between 0.5 and 5 eV, a small sphere of it in water absorbs with its most prominent peak at 3.24 eV, where its cross-section for each volume is 20 μm² per μm³ and ε is 4.5 + 13i. By 5 eV that cross-section has risen further, to 45. The sphere's plasmon needs ε₁ near −3.5 and a small ε₂."]}, "run_times": {"this_property": ["r²SCAN single point with independent-particle optics (4 atoms, 1,024 k-points, 56 bands, k·p interpolation between the k-points): 30 s on 4 vCPUs (AMD EPYC)."]}}